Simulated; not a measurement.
{"formula": "RbLiSeO3·2H2O", "space_group": "P1", "property": "effective masses", "method": {"name": "r²SCAN without spin–orbit coupling or phonons, as the bare bands' conductivity masses, averaged over each edge's carriers at 300 K", "program": "The DFT code and BoltzTraP2 26.3.1", "known_error": "We have no test on bands as narrow as its holes', whose masses depend strongly on the functional, and whose real carriers often hop as small polarons, while in our tests the electrons' masses of 12 semiconductors were 8% off HSE06's."}, "notes": ["A carrier's mass is the harmonic mean over directions.", "The distance to the next band is the least at one k-point, among the states within 0.1 eV of the edge.", "Values are capped at 50 mₑ. A heavier mass is only rough, and the interpolation's noise can make it far too light.", "Coordinates of k are in the reciprocal axes of the conventional cell.", "The remaining notes are on the crystal's structure and ground state.", "The gap in r²SCAN is typically 20 to 30% too narrow, by our tests."], "values": {"electron_mass_mₑ": 1.2, "electron_masses_by_direction_mₑ": {"at 8° from a": 0.77, "at 11° from b": 1.2, "at 8° from the normal to the ab plane": 2.3}, "electron_density_of_states_mass_mₑ": 1.6, "effective_density_of_conduction_states_at_300_K_per_cm3": 5e+19, "conduction_bottom_at": "zone-boundary point k = (0, 0.5, 0.5)", "distance_to_the_next_conduction_band_eV": 0.49, "hole_mass_mₑ": 4.7, "hole_masses_by_direction_mₑ": {"at 2° from a": 1.7, "at 12° from [01−1]": 23, "at 12° from [011]": "over 50"}, "hole_density_of_states_mass_mₑ": 7.5, "effective_density_of_valence_states_at_300_K_per_cm3": 5.2e+20, "valence_top_at": "zone-boundary point k = (0.5, 0, 0.5)", "distance_to_the_next_valence_band_eV": 0.52}, "structure": {"cell": {"a": 4.639, "b": 5.776, "c": 6.402, "alpha": 65.51, "beta": 75.95, "gamma": 89.43}, "sites": [["Rb", "1a", 0, 0, 0], ["Li", "1a", 0.3236, 0.2882, 0.3854], ["H", "1a", 0.4139, 0.47, 0.9667], ["H", "1a", 0.7271, 0.3377, 0.5702], ["H", "1a", 0.7553, 0.478, 0.9721], ["H", "1a", 0.7323, 0.0775, 0.5674], ["Se", "1a", 0.248, 0.7179, 0.543], ["O", "1a", 0.0729, 0.5304, 0.4564], ["O", "1a", 0.0673, 0.9853, 0.4649], ["O", "1a", 0.1235, 0.5785, 0.8448], ["O", "1a", 0.5539, 0.3894, 0.0641], ["O", "1a", 0.5882, 0.189, 0.6088]], "relaxed_in": "r²SCAN", "starting_structure": "a calculated one from the Alexandria database"}, "ground_state": {"method": "r²SCAN", "program": "dft", "energy_above_hull_meV_per_atom": 0, "magnetic_order": "none"}, "notes_on_the_results": {"notes": ["Holes, whose edge lies at the zone-boundary point k = (0.5, 0, 0.5): 1.74 mₑ at 2° from a, 23.3 at 12° from [01−1] and 65 at 12° from [011], with a harmonic mean of 4.75. Their density-of-states mass, with all bands and valleys, is 7.50 mₑ. At the edge's own wavevector, the next band lies 0.63 eV lower. Among the states within 0.1 eV of the edge, that vertical distance falls to about 0.52 eV."]}, "run_times": {"this_property": ["r²SCAN single point with band energies, 5 runs (12 atoms, 72 k-points): from 7 s (bands at 293 k-points) to 12 s (bands at 190 k-points) on 16 vCPUs (AMD EPYC), summing to 42 s.", "BoltzTraP2, band interpolation and Boltzmann transport (12 atoms, 3 bands, 707 irreducible k-points): 18 s on 4 vCPUs (AMD EPYC).", "Together these used 12 vCPU-minutes."]}}